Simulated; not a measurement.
{"formula": "Mg3Rh2Si3", "space_group": "Pnma", "property": "band gap", "method": {"name": "HSE06, without phonons or spin–orbit coupling", "program": "dft", "known_error": "In our tests HSE06 closed several narrow gaps, of up to 0.3 eV, and an optical one of 0.75 eV. A zero can also be false where the real crystal has a lower symmetry."}, "caution": "The crystal's structure or ground state is in some doubt; see the notes after the results.", "values": {"band_gap_eV": 0.0}, "structure": {"cell": {"a": 7.1, "b": 14.474, "c": 5.176}, "sites": [["Mg", "4c", 0.1891, 0.25, 0.1144], ["Mg", "8d", 0.029, 0.1186, 0.606], ["Rh", "8d", 0.114, 0.608, 0.8937], ["Si", "4c", 0.3404, 0.25, 0.6192], ["Si", "8d", 0.1793, 0.0326, 0.1107]], "relaxed_in": "r²SCAN", "starting_structure": "a calculated one from the Alexandria database"}, "ground_state": {"method": "r²SCAN", "program": "dft", "energy_above_hull_meV_per_atom": 86, "band_gap_eV": 0.0, "magnetic_order": "none"}, "notes_on_the_results": {"notes": ["The remaining notes are on the crystal's structure and ground state.", "Started from a learned potential's guess instead, DFT relaxes the crystal into another form, with space group Pnma and 16.78 Å³ per atom, which is 11 meV per atom lower, and which the energy above the hull doesn't count."]}, "run_times": {"this_property": ["HSE06 single point with band energies (32 atoms, 32 k-points, bands at 12 k-points): 93 s on 32 vCPUs (Intel Xeon)."]}}